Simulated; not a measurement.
{"formula": "Y2PdPt3Ga4", "space_group": "P-4m2", "property": "relaxed structure and formation energy", "method": {"name": "r²SCAN", "program": "dft", "known_error": "On alloys and other crystals with few anions or none in our tests, it missed measured formation enthalpies by 0.05 eV per atom and volumes by 1.5% on average. Its competing phases and elements may have used any of our builds. Put on one zero, their energies agreed within 0.13 meV per atom in nine of ten, but about one magnetic run in fifty ended in another state."}, "notes": ["A learned potential took the relaxation's first steps, and DFT finished it. No distortion of lower symmetry was looked for, except any that an order of spins or orbitals brings, so the crystal may be unstable against one.", "The values with spin–orbit coupling rest on a further run, with no atom moved. All the others leave it out.", "The hull is built from a list of measured and predicted phases of these elements, in the same method. Most of those were relaxed by a learned potential and then loosely by DFT, which in a few left the potential's cell as it was.", "In our tests the cohesive energies of 22 transition metals missed by 0.4 eV per atom on average, and a compound carries its elements' errors in proportion.", "The states at the Fermi level are averaged over about 0.1 eV.", "A label such as Pt1 counts that element's sites, in the structure's order.", "The formation energy is relative to hcp Y (ferromagnetic in r²SCAN, unlike the real metal; the moments lower that metal by about 40 meV per Y atom), fcc Pd (ferromagnetic in r²SCAN, unlike the real metal; the moments lower that metal by about 10 meV per Pd atom), fcc Pt and α-Ga.", "Our list of phases has no other structure of this formula, so none was compared."], "values": {"formation_energy_eV_per_atom": -1.013, "energy_above_hull_meV_per_atom": 12, "cohesive_energy_eV_per_atom": 5.09, "band_gap_eV": 0.0, "states_at_fermi_level_per_eV_per_atom": 0.51, "unenhanced_sommerfeld_coefficient_mJ_per_K2_per_mol_of_atoms": 1.2, "density_g_per_cm3": 10.42, "volume_Å3_per_atom": 18.3, "magnetic_order": "none", "formation_energy_with_spin_orbit_eV_per_atom": -1.004, "band_gap_with_spin_orbit_eV": 0.0, "states_at_fermi_level_with_spin_orbit_per_eV_per_atom": 0.5, "dimensions_of_bonding": 3, "is_polar": false, "nearest_neighbours_Å": {"Pt–Ga": 2.44, "Pd–Ga": 2.51, "Y–Pt": 3.13}, "neighbours": {"Y": "6 Pt (4 at 3.13 and 2 at 3.45 Å), 8 Ga (4 at 3.22 and 4 at 3.31 Å) and 2 Pd at 3.45 Å", "Pd": "4 Ga at 2.51 Å, 4 Pt at 2.93 Å and 4 Y at 3.45 Å [distorted cuboctahedron]", "Pt1": "4 Ga at 2.51 Å, 4 Pd at 2.93 Å and 4 Y at 3.45 Å [distorted cuboctahedron]", "Pt2": "5 Ga (1 at 2.44 and 4 at 2.55 Å) and 4 Y at 3.13 Å", "Ga1 and Ga2": "4 Pt at 2.55 Å, 4 Ga at 2.93 Å and 4 Y at 3.31 Å [distorted cuboctahedron]", "Ga3": "3 Pt (1 at 2.44 and 2 at 2.51 Å), 2 Pd at 2.51 Å and 4 Y at 3.22 Å"}, "lowest_mixture_of_other_formulas": [{"formula": "Y4Pt7Ga6", "space_group": "Im-3m", "share_of_atoms": 0.567, "formation_energy_eV_per_atom": -1.127, "structure_is_from": "our own calculations"}, {"formula": "PdGa", "space_group": "P2_13", "share_of_atoms": 0.2, "formation_energy_eV_per_atom": -0.656, "structure_is_from": "the Materials Project"}, {"formula": "YPtGa2", "space_group": "Cmcm", "share_of_atoms": 0.133, "formation_energy_eV_per_atom": -1.015, "structure_is_by_analogy": true}, {"formula": "YPtGa", "space_group": "Pnma", "share_of_atoms": 0.1, "formation_energy_eV_per_atom": -1.203, "structure_is_from": "the Materials Project"}], "energy_above_that_mixture_meV_per_atom": 12}, "structure": {"cell": {"a": 4.137, "c": 10.693}, "sites": [["Y", "2g", 0, 0.5, 0.2582], ["Pd", "1a", 0, 0, 0], ["Pt", "1b", 0.5, 0.5, 0], ["Pt", "2g", 0, 0.5, 0.6389], ["Ga", "1c", 0.5, 0.5, 0.5], ["Ga", "1d", 0, 0, 0.5], ["Ga", "2g", 0, 0.5, 0.867]], "relaxed_in": "r²SCAN", "before_relaxation": {"source": "a calculated one from the Alexandria database", "space_group": "P-4m2", "cell": {"a": 4.113, "c": 11.057}, "sites": [["Y", "2g", 0, 0.5, 0.2541], ["Pd", "1a", 0, 0, 0], ["Pt", "1b", 0.5, 0.5, 0], ["Pt", "2g", 0, 0.5, 0.6409], ["Ga", "1c", 0.5, 0.5, 0.5], ["Ga", "1d", 0, 0, 0.5], ["Ga", "2g", 0, 0.5, 0.8656]]}}, "notes_on_the_results": {"notes": ["No lower state came from starting with parallel or opposed spins."]}, "run_times": {"relaxation_and_ground_state": ["The learned potential PET-MAD, first guess at the structure, which DFT may not use (10 atoms): 9 s on 4 vCPUs (Intel Xeon).", "r²SCAN single point, 8 runs (10 atoms): from 10 s (64 k-points, spin-polarised) to 33 s (196 k-points, spin-polarised, light settings) on 4 vCPUs (AMD EPYC), summing to 2.7 min.", "r²SCAN single point, 4 runs (20 atoms, spin-polarised, light settings): from 17 s (98 k-points) to 28 s (108 k-points) on 16 vCPUs (AMD EPYC), summing to 89 s.", "r²SCAN relaxation (10 atoms, 196 k-points, 6 steps): 27 s on 4 vCPUs (AMD EPYC).", "r²SCAN relaxation (10 atoms, 486 k-points, 5 steps): 11 s on 16 vCPUs (AMD EPYC).", "r²SCAN single point with band energies (10 atoms, 256 k-points, bands at 126 k-points): 15 s on 16 vCPUs (AMD EPYC).", "r²SCAN single point with density of states (10 atoms, 147 k-points, 1,176-point k-mesh for the density of states): 32 s on 4 vCPUs (AMD EPYC).", "r²SCAN+SOC single point with density of states (10 atoms, 147 k-points, 1,176-point k-mesh for the density of states): 39 s on 16 vCPUs (AMD EPYC).", "Together these used 56 vCPU-minutes."]}}